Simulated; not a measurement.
{"formula": "La2MgZn3", "space_group": "P-3m1", "property": "relaxed structure and formation energy", "method": {"name": "r²SCAN", "program": "dft", "known_error": "On alloys and other crystals with few anions or none in our tests, it missed measured formation enthalpies by 0.05 eV per atom and volumes by 1.5% on average. Its competing phases and elements may have used any of our builds. Put on one zero, their energies agreed within 0.13 meV per atom in nine of ten, but about one magnetic run in fifty ended in another state."}, "notes": ["The hull is built from a list of measured and predicted phases of these elements, in the same method. Most of those were relaxed by a learned potential and then loosely by DFT, which in a few left the potential's cell as it was.", "The states at the Fermi level are averaged over about 0.1 eV.", "A label such as La1 counts that element's sites, in the structure's order.", "The formation energy is relative to double hcp La, hcp Mg and hcp Zn.", "Our list of phases has no other structure of this formula, so none was compared."], "structure": {"cell": {"a": 5.063, "c": 12.853}, "sites": [["La", "1a", 0, 0, 0], ["La", "1b", 0, 0, 0.5], ["La", "2d", "1/3", "2/3", 0.1862], ["Mg", "2d", "1/3", "2/3", 0.6595], ["Zn", "2c", 0, 0, 0.2588], ["Zn", "2d", "1/3", "2/3", 0.4197], ["Zn", "2d", "1/3", "2/3", 0.9016]], "relaxed_in": "r²SCAN", "before_relaxation": {"source": "a guess, made by putting other elements into a known structure and scaling its cell", "space_group": "P-3m1", "cell": {"a": 5.112, "c": 12.725}, "sites": [["La", "1a", 0, 0, 0], ["La", "1b", 0, 0, 0.5], ["La", "2d", "1/3", "2/3", 0.1796], ["Mg", "2d", "1/3", "2/3", 0.6623], ["Zn", "2c", 0, 0, 0.2551], ["Zn", "2d", "1/3", "2/3", 0.4209], ["Zn", "2d", "1/3", "2/3", 0.9149]]}}, "values": {"formation_energy_eV_per_atom": -0.306, "energy_above_hull_meV_per_atom": 36, "cohesive_energy_eV_per_atom": 2.64, "band_gap_eV": 0.0, "states_at_fermi_level_per_eV_per_atom": 0.64, "unenhanced_sommerfeld_coefficient_mJ_per_K2_per_mol_of_atoms": 1.52, "density_g_per_cm3": 5.8, "volume_Å3_per_atom": 23.78, "magnetic_order": "none", "dimensions_of_bonding": 3, "is_polar": false, "nearest_neighbours_Å": {"La–Zn": 3.0, "Mg–Zn": 3.08}, "neighbours": {"La1": "8 Zn (6 at 3.18 and 2 at 3.33 Å) and 6 La at 3.78 Å", "La2": "8 Zn at 3.10 Å and 6 Mg at 3.57 Å", "La3": "8 Zn (7 at 3.00 to 3.13 and 1 at 3.66 Å), 3 Mg at 3.53 Å and 3 La at 3.78 Å", "Mg": "8 Zn (1 at 3.08, 3 at 3.10 and 4 at 3.11 Å) and 6 La (3 at 3.53 and 3 at 3.57 Å)", "Zn1": "5 La (3 at 3.07, 1 at 3.10 and 1 at 3.33 Å) and 3 Mg at 3.11 Å", "Zn2": "4 La (1 at 3.00 and 3 at 3.10 Å) and 4 Mg (1 at 3.08 and 3 at 3.10 Å)", "Zn3": "1 Mg at 3.11 Å, 7 La (3 at 3.13, 3 at 3.18 and 1 at 3.66 Å) and 3 Zn at 3.58 Å"}, "lowest_mixture_of_other_formulas": [{"formula": "LaZn2", "space_group": "Imma", "share_of_atoms": 0.5, "formation_energy_eV_per_atom": -0.4, "structure_is_from": "the Materials Project"}, {"formula": "LaMgZn", "space_group": "P-62m", "share_of_atoms": 0.5, "formation_energy_eV_per_atom": -0.284, "structure_is_by_analogy": true}], "energy_above_that_mixture_meV_per_atom": 36}, "notes_on_the_results": {"notes": ["DFT reaches this structure both by itself and after a learned potential has taken the relaxation's first steps. No distortion of lower symmetry was looked for, except any that an order of spins or orbitals brings, so the crystal may be unstable against one.", "No lower state came from starting with parallel spins."]}, "run_times": {"relaxation_and_ground_state": ["The learned potential PET-MAD, first guess at the structure, which DFT may not use (12 atoms): 10 s on 4 vCPUs (AMD EPYC).", "r²SCAN single point, 4 runs (12 atoms): from 11 s (192 k-points, light settings) to 22 s (400 k-points) on 4 vCPUs (AMD EPYC), summing to 71 s.", "r²SCAN single point, 2 runs (12 atoms, 192 k-points, spin-polarised, light settings): 9 s each on 16 vCPUs (AMD EPYC).", "r²SCAN relaxation (12 atoms, 144 k-points, 6 steps): 14 s on 16 vCPUs (AMD EPYC).", "r²SCAN relaxation (12 atoms, 81 k-points, 6 steps): 21 s on 4 vCPUs (AMD EPYC).", "r²SCAN single point with band energies (12 atoms, 192 k-points, bands at 122 k-points): 7 s on 16 vCPUs (AMD EPYC).", "Together these used 17 vCPU-minutes."]}}